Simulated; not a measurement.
{"material": "amorphous Y₂Zn₂O₅ on GaN", "family": "amorphous insulators on GaN and silicon carbide", "design": {"channel": "GaN", "host": "Zn", "guest": "Y", "share": 0.5, "nitrogen": 0}, "what": "one cell of amorphous Y₂Zn₂O₅", "formula": "Y26Zn26O65", "method": "Quenched from the melt with the learned potential PET-MAD, which also gave the vibrations, and relaxed with its cell in r²SCAN (our DFT code). The gap with vibrations is from one snapshot, so its difference from the gap at rest is noisy. A gap is at Γ. It passes over one filled level for every 20 anions, and up to as many empty ones that are spread over fewer than ten atoms. The optical permittivity is from r²SCAN in VASP.", "check_against_measurements": {"summary": "Barriers for holes were compared with 18 photoemission values from three groups, mostly of simple oxides on GaN. A change of insulator within one group's values was 0.63 eV off, against 1.03 eV for predicting no change, but among the metal oxides alone it was hardly better than predicting no change. Barriers for electrons failed the same check (1.6 eV off, no better than no change), and oxynitrides, the interface's own dipole and the other properties are unchecked.", "properties": {"barrier for holes": {"bar": "missed, with an error in a change of 0.63 eV, where 0.5 was allowed and predicting no change gives 1.03", "least_change_taken_as_resolved": "0.65 eV"}}, "failed": {"barrier for electrons": "an error in a change of 1.63 eV, against a bar of 0.50 and 1.60 for predicting no change"}}, "known_limit": "Against 12 measured cases on GaN and SiC, ten of this method's conduction edges were within about 0.8 eV, as often high as low. MgO's was about 3 eV too low, and that of an oxide of Al and Ti 1.5 eV too high. So a change in the barrier for electrons between insulators was no better than predicting none.", "caveats": ["By our own rule, a cell is partly crystallised if its cations' strongest Bragg peak is over half a perfect crystal's. Glassy ones have 0.15 to 0.4 of it, and some lie between.", "The hybrid's gaps of these glasses can miss those of real films by about 2 eV either way. Silica's is 9.9 eV against a measured 8.9 (Afanas'ev and Stesmans, 2000), and MgO's barriers on GaN are 2.3 eV for holes and 0.1 for electrons, against a measured 1.2 and 2.8 (Supardan and colleagues, 2019)."], "quench_ps": 13.8, "partly_crystallised": false, "density_g_cm3": 5.0, "optical_permittivity_zz": 3.728, "gap_ev": {"r2scan": 2.775, "hse06": 3.921, "dielectric_dependent_pbe0": 4.823, "dielectric_dependent_pbe0_with_vibrations": 4.678}, "cations": {"Y": {"anions_around": 5.962, "median_bond_angstrom": 2.291}, "Zn": {"anions_around": 3.923, "median_bond_angstrom": 1.965}}, "largest_force_left_ev_angstrom": 0.049, "structure_from_learned_potential": {"lattice_angstrom": [[11.878, 0.0, 0.0], [0.0, 11.878, 0.0], [0.0, 0.0, 11.878]], "sites_fractional": [["O", 0.3382, 0.5867, 0.9252], ["O", 0.8059, 0.7192, 0.7604], ["O", 0.6082, 0.3614, 0.4132], ["Zn", 0.4784, 0.6746, 0.9213], ["Y", 0.0407, 0.3959, 0.2416], ["O", 0.3383, 0.8974, 0.1427], ["O", 0.0555, 0.9183, 0.9693], ["Y", 0.7413, 0.644, 0.0499], ["Zn", 0.6126, 0.4625, 0.8267], ["Y", 0.6108, 0.6171, 0.3817], ["O", 0.1924, 0.6727, 0.6724], ["Y", 0.966, 0.1398, 0.2775], ["Y", 0.4533, 0.9564, 0.0007], ["O", 0.6949, 0.5409, 0.2228], ["Y", 0.3679, 0.7525, 0.2674], ["O", 0.2898, 0.1973, 0.7059], ["Y", 0.0478, 0.6584, 0.1984], ["Zn", 0.7659, 0.185, 0.1117], ["Y", 0.3099, 0.0419, 0.2713], ["Y", 0.1691, 0.9715, 0.8113], ["O", 0.3071, 0.1655, 0.4266], ["O", 0.0741, 0.8376, 0.2172], ["O", 0.8351, 0.2949, 0.7976], ["O", 0.4572, 0.3089, 0.5858], ["Y", 0.0148, 0.086, 0.0175], ["Zn", 0.7599, 0.2739, 0.6547], ["O", 0.2318, 0.4211, 0.7627], ["O", 0.6495, 0.0597, 0.4779], ["O", 0.8285, 0.2318, 0.369], ["O", 0.1329, 0.1312, 0.1785], ["O", 0.8664, 0.0629, 0.1369], ["Y", 0.2499, 0.7983, 0.529], ["O", 0.2102, 0.4156, 0.5232], ["Zn", 0.9007, 0.5655, 0.4703], ["Zn", 0.0338, 0.8845, 0.358], ["O", 0.2338, 0.6697, 0.1482], ["Zn", 0.04, 0.7575, 0.6458], ["Zn", 0.2098, 0.2919, 0.4041], ["O", 0.9713, 0.5434, 0.3241], ["O", 0.1953, 0.1006, 0.9421], ["O", 0.4233, 0.7886, 0.5895], ["O", 0.5262, 0.8314, 0.8805], ["O", 0.2581, 0.9499, 0.6507], ["O", 0.6182, 0.0223, 0.0605], ["Zn", 0.7701, 0.7757, 0.6014], ["Y", 0.8715, 0.3715, 0.9575], ["Zn", 0.7309, 0.1625, 0.8647], ["O", 0.0708, 0.8513, 0.5082], ["O", 0.6284, 0.2291, 0.1994], ["O", 0.4491, 0.0601, 0.8537], ["O", 0.6609, 0.1476, 0.7202], ["Zn", 0.2981, 0.0901, 0.577], ["Zn", 0.0425, 0.5629, 0.9571], ["Y", 0.1718, 0.2563, 0.8421], ["Zn", 0.5402, 0.542, 0.1529], ["O", 0.9649, 0.6274, 0.6111], ["Zn", 0.3576, 0.4343, 0.8707], ["O", 0.4859, 0.0507, 0.328], ["Zn", 0.8013, 0.0891, 0.4543], ["O", 0.7478, 0.5129, 0.9147], ["O", 0.9276, 0.4275, 0.5741], ["Y", 0.2868, 0.4889, 0.1085], ["Y", 0.939, 0.7961, 0.892], ["O", 0.3298, 0.8986, 0.389], ["Y", 0.4794, 0.1951, 0.7379], ["O", 0.4972, 0.3467, 0.8564], ["O", 0.4398, 0.5768, 0.2776], ["O", 0.5594, 0.6712, 0.0606], ["O", 0.1077, 0.7039, 0.9176], ["O", 0.463, 0.0578, 0.5948], ["O", 0.8536, 0.0577, 0.8996], ["O", 0.8736, 0.1676, 0.5913], ["Zn", 0.6665, 0.7823, 0.8168], ["O", 0.7517, 0.6398, 0.5063], ["Y", 0.4406, 0.9112, 0.7316], ["Y", 0.5144, 0.2653, 0.0364], ["Y", 0.728, 0.358, 0.2791], ["Zn", 0.2443, 0.6854, 0.8278], ["O", 0.2754, 0.3304, 0.9888], ["O", 0.9285, 0.658, 0.0562], ["Y", 0.099, 0.5035, 0.6565], ["Zn", 0.7669, 0.9679, 0.0195], ["O", 0.2556, 0.6706, 0.3962], ["Y", 0.5169, 0.1923, 0.4482], ["O", 0.887, 0.319, 0.1561], ["Y", 0.3301, 0.5135, 0.4108], ["O", 0.7029, 0.2654, 0.986], ["O", 0.02, 0.8796, 0.7429], ["O", 0.6178, 0.8626, 0.6587], ["Y", 0.8293, 0.5361, 0.7182], ["Zn", 0.5717, 0.4251, 0.5595], ["O", 0.4881, 0.5591, 0.5165], ["Y", 0.1945, 0.8222, 0.0469], ["O", 0.4007, 0.1299, 0.1156], ["O", 0.9513, 0.0184, 0.4044], ["Zn", 0.2521, 0.1881, 0.0707], ["O", 0.7689, 0.8142, 0.9735], ["O", 0.298, 0.8526, 0.887], ["Zn", 0.9355, 0.1717, 0.788], ["O", 0.6828, 0.4191, 0.6745], ["Zn", 0.305, 0.3436, 0.6318], ["O", 0.4617, 0.4181, 0.0985], ["Zn", 0.9336, 0.2908, 0.4945], ["O", 0.5464, 0.7786, 0.347], ["Y", 0.9856, 0.0017, 0.5975], ["O", 0.0704, 0.1156, 0.7321], ["Zn", 0.692, 0.0094, 0.6399], ["Y", 0.518, 0.9139, 0.4644], ["O", 0.9817, 0.4918, 0.8252], ["O", 0.0121, 0.2508, 0.9366], ["O", 0.0922, 0.49, 0.0937], ["Zn", 0.4993, 0.6599, 0.6438], ["O", 0.0523, 0.2699, 0.3807], ["O", 0.2324, 0.4089, 0.277], ["O", 0.5588, 0.6154, 0.7825], ["O", 0.8257, 0.9263, 0.5905], ["Zn", 0.5708, 0.0738, 0.2013]]}, "structure_after_r2scan": {"lattice_angstrom": [[11.856, 0.071, -0.106], [0.071, 11.945, -0.018], [-0.106, -0.018, 11.846]], "sites_fractional": [["O", 0.3342, 0.5852, 0.9327], ["O", 0.8024, 0.7182, 0.7624], ["O", 0.6015, 0.3539, 0.4105], ["Zn", 0.478, 0.67, 0.9189], ["Y", 0.0409, 0.3999, 0.2437], ["O", 0.338, 0.8957, 0.1424], ["O", 0.058, 0.9195, 0.968], ["Y", 0.7411, 0.6448, 0.0445], ["Zn", 0.6128, 0.4531, 0.8242], ["Y", 0.6119, 0.62, 0.3801], ["O", 0.1958, 0.6732, 0.6714], ["Y", 0.9673, 0.1448, 0.2777], ["Y", 0.4543, 0.9525, 0.0024], ["O", 0.6962, 0.54, 0.2238], ["Y", 0.3671, 0.752, 0.2686], ["O", 0.288, 0.1974, 0.7052], ["Y", 0.0475, 0.6603, 0.1982], ["Zn", 0.768, 0.1872, 0.11], ["Y", 0.3082, 0.0406, 0.2697], ["Y", 0.1703, 0.9719, 0.8116], ["O", 0.3052, 0.1642, 0.4259], ["O", 0.0738, 0.8381, 0.2164], ["O", 0.8338, 0.2929, 0.7988], ["O", 0.4572, 0.3081, 0.5881], ["Y", 0.0175, 0.086, 0.0188], ["Zn", 0.7585, 0.2729, 0.6542], ["O", 0.2315, 0.4205, 0.7639], ["O", 0.6492, 0.0601, 0.4779], ["O", 0.8283, 0.2345, 0.3702], ["O", 0.1341, 0.13, 0.1805], ["O", 0.8682, 0.0637, 0.1379], ["Y", 0.2517, 0.7989, 0.5283], ["O", 0.2135, 0.4195, 0.522], ["Zn", 0.9036, 0.5708, 0.4704], ["Zn", 0.0312, 0.887, 0.356], ["O", 0.2316, 0.6691, 0.1497], ["Zn", 0.0437, 0.7586, 0.6444], ["Zn", 0.211, 0.2941, 0.4055], ["O", 0.9743, 0.549, 0.3254], ["O", 0.1965, 0.1008, 0.9425], ["O", 0.4282, 0.7879, 0.5883], ["O", 0.5253, 0.8258, 0.8807], ["O", 0.2588, 0.9492, 0.6508], ["O", 0.6182, 0.0147, 0.0658], ["Zn", 0.7717, 0.7762, 0.6035], ["Y", 0.8734, 0.3712, 0.9572], ["Zn", 0.7303, 0.1648, 0.8643], ["O", 0.0714, 0.8517, 0.5068], ["O", 0.6298, 0.227, 0.1961], ["O", 0.45, 0.0557, 0.8541], ["O", 0.6597, 0.1495, 0.7183], ["Zn", 0.296, 0.0896, 0.5771], ["Zn", 0.0414, 0.5643, 0.9558], ["Y", 0.1722, 0.2569, 0.8427], ["Zn", 0.5415, 0.5418, 0.1507], ["O", 0.9643, 0.6302, 0.6151], ["Zn", 0.3608, 0.438, 0.8691], ["O", 0.484, 0.0497, 0.3284], ["Zn", 0.7994, 0.0928, 0.4519], ["O", 0.7476, 0.5123, 0.9112], ["O", 0.9323, 0.4309, 0.5736], ["Y", 0.2861, 0.4888, 0.1073], ["Y", 0.9399, 0.7993, 0.8905], ["O", 0.3295, 0.8988, 0.3893], ["Y", 0.4775, 0.1912, 0.7393], ["O", 0.4956, 0.3415, 0.8573], ["O", 0.4401, 0.5777, 0.2748], ["O", 0.561, 0.6709, 0.0597], ["O", 0.1057, 0.7037, 0.915], ["O", 0.4617, 0.0564, 0.5946], ["O", 0.8531, 0.0581, 0.9004], ["O", 0.8731, 0.1688, 0.5908], ["Zn", 0.6735, 0.8024, 0.8215], ["O", 0.7541, 0.6444, 0.503], ["Y", 0.4415, 0.9092, 0.7321], ["Y", 0.5112, 0.2647, 0.0366], ["Y", 0.723, 0.3569, 0.2799], ["Zn", 0.2449, 0.6853, 0.8295], ["O", 0.2775, 0.3292, 0.9895], ["O", 0.9277, 0.6613, 0.0528], ["Y", 0.101, 0.5051, 0.6551], ["Zn", 0.7696, 0.9705, 0.0248], ["O", 0.2593, 0.6703, 0.3976], ["Y", 0.5123, 0.19, 0.4503], ["O", 0.8881, 0.3172, 0.1575], ["Y", 0.3334, 0.5126, 0.4087], ["O", 0.7009, 0.2673, 0.9852], ["O", 0.0204, 0.8805, 0.742], ["O", 0.6212, 0.8698, 0.6668], ["Y", 0.8307, 0.5362, 0.7183], ["Zn", 0.5711, 0.4218, 0.5576], ["O", 0.4917, 0.5578, 0.5118], ["Y", 0.1949, 0.8196, 0.0463], ["O", 0.4021, 0.1276, 0.1165], ["O", 0.9523, 0.022, 0.4038], ["Zn", 0.253, 0.1885, 0.0716], ["O", 0.7693, 0.8188, 0.971], ["O", 0.2979, 0.8492, 0.887], ["Zn", 0.9355, 0.1701, 0.7892], ["O", 0.6863, 0.4196, 0.6715], ["Zn", 0.3055, 0.3444, 0.634], ["O", 0.4621, 0.417, 0.1013], ["Zn", 0.9336, 0.2925, 0.4968], ["O", 0.5451, 0.7802, 0.3473], ["Y", 0.9848, 0.0012, 0.5967], ["O", 0.0699, 0.1147, 0.7317], ["Zn", 0.6954, 0.012, 0.6393], ["Y", 0.5175, 0.9153, 0.4641], ["O", 0.9817, 0.4876, 0.8254], ["O", 0.0132, 0.2493, 0.9374], ["O", 0.0896, 0.4908, 0.0947], ["Zn", 0.4903, 0.6527, 0.6441], ["O", 0.0523, 0.2742, 0.3819], ["O", 0.2335, 0.4093, 0.2766], ["O", 0.531, 0.5916, 0.782], ["O", 0.8255, 0.9259, 0.587], ["Zn", 0.5693, 0.0756, 0.2028]]}, "run_times": ["r²SCAN and HSE06 on the channel's crystal in our DFT code (4 atoms): 11 s on 16 vCPUs (Intel Xeon).", "melt, quench and vibrations of the glass with PET-MAD, 6 runs (117 atoms): 1,657 to 2,624 s each on 4 vCPUs (AMD EPYC).", "r²SCAN relaxation of the glass in our DFT code, 6 runs (117 atoms): 136 to 1,255 s each on 16 vCPUs (AMD EPYC, Intel Xeon).", "levels of the glass in our DFT code, once with HSE06 and twice with dielectric-dependent PBE0, 6 runs (117 atoms): 314 to 1,320 s each on 16 vCPUs (AMD EPYC, Intel Xeon).", "melt and quench of the insulator on the channel with PET-MAD, 10 runs (294 atoms): 1,247 to 6,400 s each on 16 vCPUs (AMD EPYC, Intel Xeon).", "r²SCAN relaxation of the stack in our DFT code, 10 runs (384 atoms): 388 to 863 s each on 16 vCPUs (Intel Xeon)."]}